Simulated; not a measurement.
{"formula": "Sr2Au3Sn5", "space_group": "Ibam", "property": "relaxed structure and formation energy", "method": {"name": "r²SCAN", "program": "dft", "known_error": "On alloys and other crystals with few anions or none in our tests, it missed measured formation enthalpies by 0.05 eV per atom and volumes by 1.5% on average. Its competing phases and elements may have used any of our builds. Put on one zero, their energies agreed within 0.13 meV per atom in nine of ten, but about one magnetic run in fifty ended in another state."}, "notes": ["A learned potential took the relaxation's first steps, and DFT finished it. No distortion of lower symmetry was looked for, except any that an order of spins or orbitals brings, so the crystal may be unstable against one.", "The values with spin–orbit coupling rest on a further run, with no atom moved. All the others leave it out.", "The hull is built from a list of measured and predicted phases of these elements, in the same method. Most of those were relaxed by a learned potential and then loosely by DFT, which in a few left the potential's cell as it was.", "In our tests the cohesive energies of 22 transition metals missed by 0.4 eV per atom on average, and a compound carries its elements' errors in proportion.", "The states at the Fermi level are averaged over about 0.1 eV.", "A label such as Au1 counts that element's sites, in the structure's order.", "The formation energy is relative to fcc Sr (ferromagnetic in r²SCAN, unlike the real metal; the moments lower that metal by about 8 meV per Sr atom), fcc Au and grey Sn.", "Our list of phases has no other structure of this formula, so none was compared.", "r²SCAN puts grey tin, the reference for Sn, about 0.1 eV per atom too far below white tin, the metal (against the real difference in Mehl et al., arXiv:2010.07168). So a metal's formation energy can be about 0.1 eV too high for each Sn atom, as our fit to measured intermetallics also finds, with a wide scatter. That changes its energy above the hull only where elemental Sn is a competing phase."], "structure": {"cell": {"a": 11.642, "b": 13.372, "c": 6.754}, "sites": [["Sr", "8j", 0.2478, 0.1264, 0], ["Au", "4a", 0, 0, 0.25], ["Au", "8j", 0.1336, 0.3726, 0], ["Sn", "4b", 0.5, 0, 0.25], ["Sn", "8g", 0, 0.2522, 0.25], ["Sn", "8j", 0.1382, 0.8866, 0]], "relaxed_in": "r²SCAN", "before_relaxation": {"source": "a calculated one from the Alexandria database", "space_group": "Ibam", "cell": {"a": 11.755, "b": 13.516, "c": 6.816}, "sites": [["Sr", "8j", 0.2475, 0.1264, 0], ["Au", "4a", 0, 0, 0.25], ["Au", "8j", 0.135, 0.3732, 0], ["Sn", "4b", 0.5, 0, 0.25], ["Sn", "8g", 0, 0.2532, 0.25], ["Sn", "8j", 0.1372, 0.8872, 0]]}}, "values": {"formation_energy_eV_per_atom": -0.517, "energy_above_hull_meV_per_atom": 19, "cohesive_energy_eV_per_atom": 3.53, "band_gap_eV": 0.0, "states_at_fermi_level_per_eV_per_atom": 0.37, "unenhanced_sommerfeld_coefficient_mJ_per_K2_per_mol_of_atoms": 0.87, "density_g_per_cm3": 8.59, "volume_Å3_per_atom": 26.29, "magnetic_order": "none", "formation_energy_with_spin_orbit_eV_per_atom": -0.526, "band_gap_with_spin_orbit_eV": 0.0, "states_at_fermi_level_with_spin_orbit_per_eV_per_atom": 0.37, "dimensions_of_bonding": 3, "is_polar": false, "nearest_neighbours_Å": {"Au–Sn": 2.66, "Sr–Sn": 3.45}, "neighbours": {"Sr": "10 Sn at 3.45 to 3.78 Å and 6 Au at 3.55 to 3.75 Å [1 more Sn at 4.50 Å]", "Au1": "6 Sn (4 at 2.78 and 2 at 3.37 Å), 2 Au at 3.38 Å and 4 Sr at 3.75 Å", "Au2": "5 Sn (1 at 2.66, 2 at 2.80 and 2 at 2.86 Å) and 4 Sr (1 at 3.55, 2 at 3.65 and 1 at 3.66 Å)", "Sn1": "4 Au at 2.86 Å, 4 Sn (2 at 3.31 and 2 at 3.38 Å) and 4 Sr at 3.78 Å [distorted cuboctahedron]", "Sn2": "3 Au (2 at 2.80 and 1 at 3.37 Å), 5 Sn (2 at 2.98, 1 at 3.31 and 2 at 3.38 Å) and 4 Sr (2 at 3.74 and 2 at 3.76 Å) [distorted cuboctahedron]", "Sn3": "3 Au (1 at 2.66 and 2 at 2.78 Å), 2 Sn at 2.98 Å and 4 Sr (1 at 3.45, 2 at 3.61 and 1 at 3.72 Å)"}, "lowest_mixture_of_other_formulas": [{"formula": "SrAu2Sn2", "space_group": "P4/nmm", "share_of_atoms": 0.5, "formation_energy_eV_per_atom": -0.585, "structure_is_from": "the Materials Project"}, {"formula": "SrAuSn", "space_group": "Pnma", "share_of_atoms": 0.3, "formation_energy_eV_per_atom": -0.815, "structure_is_from": "the Materials Project"}, {"formula": "Sn", "share_of_atoms": 0.2}], "energy_above_that_mixture_meV_per_atom": 19}, "notes_on_the_results": {"notes": ["The relaxed crystal is itself among the listed phases, one from Alexandria.", "No lower state came from starting with parallel spins."]}, "run_times": {"relaxation_and_ground_state": ["The learned potential PET-MAD, first guess at the structure, which DFT may not use (20 atoms): 13 s on 4 vCPUs (AMD EPYC).", "r²SCAN single point, 2 runs (20 atoms): 40 s (81 k-points, light settings) and 42 s (24 k-points, spin-polarised) on 4 vCPUs (Intel Xeon).", "r²SCAN single point, 3 runs (20 atoms): from 21 s (81 k-points, spin-polarised, light settings) to 34 s (192 k-points) on 16 vCPUs (Intel Xeon), summing to 80 s.", "r²SCAN relaxation (20 atoms, 96 k-points, 6 steps): 56 s on 16 vCPUs (Intel Xeon).", "r²SCAN single point with band energies (20 atoms, 96 k-points, bands at 108 k-points): 87 s on 16 vCPUs (Intel Xeon).", "r²SCAN single point with density of states (20 atoms, 45 k-points, 360-point k-mesh for the density of states): 35 s on 16 vCPUs (Intel Xeon).", "r²SCAN+SOC single point with density of states (20 atoms, 45 k-points, 360-point k-mesh for the density of states): 55 s on 16 vCPUs (AMD EPYC).", "Together these used 90 vCPU-minutes."]}}